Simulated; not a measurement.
{"formula": "Th3N4", "space_group": "R-3m", "property": "surface energy and band edges", "of": {"face": "(1 0 -1 1)", "termination": "N, with Th at 0.52 Å beneath it as cut"}, "method": {"name": "r²SCAN on a slab, with HSE06 for the band edges that are marked so", "program": "dft", "known_error": "In our tests on ten faces, ionisation energies were on average 0.4 eV off in HSE06 and 0.8 in r²SCAN, and up to 1.1 and 1.7 too low (MgO), and seven faces' affinities 0.3 and 0.4 eV off on average, and up to 0.9 and 1.2; the surface energy is untested."}, "notes": ["The band edges are the crystal's own, and leave out the face's states in the gap.", "The cut breaks 22.4 Th–N (2.31 to 2.91 Å) bonds per nm², for the two new faces together.", "The slab is bare and stoichiometric. A learned potential (PET-OMat) chose its cut and starting positions, from which r²SCAN relaxed it, with its middle held. A reconstruction may have been missed.", "The values leave out spin–orbit coupling.", "The remaining notes are on the crystal's structure and ground state.", "The gap in r²SCAN is typically 20 to 30% too narrow, by our tests."], "caution": "Some of these results are doubtful; see the notes after them.", "structure": {"cell": {"a": 3.874, "c": 27.468}, "sites": [["Th", "3a", 0, 0, 0], ["Th", "6c", 0, 0, 0.2219], ["N", "6c", 0, 0, 0.1325], ["N", "6c", 0, 0, 0.377]], "relaxed_in": "r²SCAN", "starting_structure": "a measured one from the Crystallography Open Database", "slab": {"atoms": 42, "thickness_A": 20.0, "surface_cell": {"a": 3.87, "b": 9.43, "gamma": 101.9}}}, "values": {"surface_energy_J_per_m2": 1.49, "ionisation_energy_eV": 2.73, "electron_affinity_eV": 0.95, "ionisation_energy_hse06_eV": 3.0, "electron_affinity_hse06_eV": 0.61, "gap_at_face_eV": 0.39, "empty_surface_states_below_conduction_bottom_eV": 1.39, "tensile_surface_stress_averaged_over_directions_N_per_m": -1.3, "outer_atoms_move_out_from_slab_middle_A": {"N": -0.84}}, "ground_state": {"method": "r²SCAN", "program": "dft", "energy_above_hull_meV_per_atom": 0, "magnetic_order": "none"}, "notes_on_the_results": {"notes": ["The surface stress isn't converged with thickness: a thinner slab gives -1.6 N/m."]}, "run_times": {"this_property": ["The learned potential PET-OMat, first guess at the structure, which DFT may not use (7 atoms): 10 s on 4 vCPUs (AMD EPYC).", "The learned potential PET-OMat, screening and relaxations of candidate slabs, 3 runs (at most 128 atoms): from 19 s (1 face) to 3.9 min (13 faces) on 16 vCPUs, summing to 5.2 min.", "r²SCAN relaxation in a fixed cell, 2 runs (cell with vacuum, 5 steps): 14 s (14 atoms, 25 k-points) and 36 s (28 atoms, 10 k-points) on 4 vCPUs (AMD EPYC).", "r²SCAN relaxation in a fixed cell, 4 runs (cell with vacuum): from 9 s (21 atoms, 25 k-points, 2 steps) to 31 s (42 atoms, 18 k-points, 7 steps) on 16 vCPUs (AMD EPYC), summing to 89 s.", "r²SCAN single point, 9 runs: from 9 s (14 atoms, 16 k-points, cell with vacuum) to 44 s (28 atoms, 12 k-points, cell with vacuum) on 4 vCPUs, summing to 3.4 min.", "r²SCAN single point, 3 runs (cell with vacuum): from 20 s (42 atoms, 12 k-points) to 35 s (42 atoms, 24 k-points) on 16 vCPUs (AMD EPYC), summing to 76 s.", "r²SCAN single point with band energies, 3 runs (cell with vacuum): from 13 s (21 atoms, 36 k-points, bands at 16 k-points) to 51 s (42 atoms, 24 k-points, bands at 24 k-points) on 16 vCPUs (AMD EPYC), summing to 1.7 min.", "r²SCAN single point with band energies, 2 runs (7 atoms, bands at 1 k-point): 6 s (100 k-points) and 6 s (64 k-points) on 4 vCPUs (AMD EPYC).", "HSE06 single point with band energies (7 atoms, 100 k-points, bands at 2 k-points): 14 s on 16 vCPUs (AMD EPYC).", "HSE06 single point, 3 runs (cell with vacuum): from 14 s (14 atoms, 16 k-points) to 67 s (28 atoms, 8 k-points) on 16 vCPUs (AMD EPYC), summing to 2.4 min.", "Together these used 3.6 vCPU-hours.", "These runs were for 3 cuts of its faces together."]}}